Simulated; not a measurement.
{"formula": "ZnO", "space_group": "P6_3mc", "property": "sound speeds, the Debye temperature, and rough estimates of the thermal conductivity", "method": {"name": "Christoffel's equation for sound, starting from the crystal as relaxed in revPBE+D3", "program": "dft", "run_in": "revPBE+D3", "by_quantity": ["Debye temperature, longitudinal speed of sound, transverse speed of sound: revPBE+D3, from the elastic constants"], "in_general": "The elastic constants, from strained cells in the ground state's own method, give the speeds and the Debye temperature. Cahill's model gives the conductivity of a glass, and Slack's formula a rough one for the crystal, with no scattering calculated and the anharmonicity guessed from Poisson's ratio. In our test on 51 measured crystals, with r²SCAN's elastic constants, Slack's was typically off by a factor of 2.6, either way. The ground state's own program gives the stresses. Our own scripts fit the elastic constants to them, and apply the published formulas."}, "values": {"longitudinal_sound_speed_of_a_polycrystal_in_km/s": 5.71, "shear_sound_speed_of_a_polycrystal_in_km/s": 2.56, "Debye_mean_of_the_sound_speeds_in_km/s": 2.89, "highest_sound_speed_in_any_direction_in_km/s": 5.98, "lowest_sound_speed_in_any_direction_in_km/s": 2.42, "acoustic_impedance_of_a_polycrystal_in_MRayl": 31.9, "Debye_temperature_from_the_elastic_constants_in_K": 374, "least_lattice_thermal_conductivity_at_300_K_by_Cahill's_model_in_W/(m_K)": 0.99, "lattice_thermal_conductivity_at_300_K_by_Slack's_formula_in_W/(m_K)": 3.5}, "structure": {"cell": {"a": 3.256, "c": 5.262}, "sites": [["Zn", "2b", "1/3", "2/3", 0], ["O", "2b", "1/3", "2/3", 0.3787]], "relaxed_in": "revPBE+D3", "starting_structure": "a measured one from the Crystallography Open Database"}, "notes_on_the_results": {"notes": ["Sound, from the elastic constants by the DFT code's revPBE+D3: in a polycrystal 5.71 km/s lengthwise and 2.56 in shear, from a bulk modulus of 133 GPa, a shear modulus of 36.8 GPa and a density of 5.59 g/cm³. Its acoustic impedance is 31.9 MRayl.", "The three waves' speeds in km/s are 5.75, 2.51 and 2.42 along a; 5.98, 2.42 and 2.42 along c. Over all directions they range from 2.42 to 5.98.", "Debye temperature: 374 K, from a mean speed of 2.89 km/s, which is over the single crystal's directions and weights the slowest waves most.", "Cahill's model gives 0.99 W/(m K) at 300 K for the conductivity that its lattice would have as a glass, which is roughly the least that it could have.", "Slack's formula gives 3.5 W/(m K) at 300 K, for 4 atoms in the primitive cell and a Grüneisen parameter of 2.34, which is only guessed from Poisson's ratio, 0.37. No scattering of phonons was calculated."]}, "run_times": {"this_calculation": ["revPBE+D3 relaxation in a fixed cell for the elastic constants, 4 runs (4 atoms, 1,352 k-points, 4 steps): 15 to 50 s each on 4 vCPUs (Intel Xeon), summing to 2.2 min."]}}